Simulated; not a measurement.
{"formula": "Sb2S3", "space_group": "Pnma", "property": "the elastic constants, and the bulk, shear and Young's moduli", "method": {"name": "small strains, starting from the crystal as relaxed in RPBE", "program": "our DFT code", "run_in": "RPBE", "as_run": ["Our DFT code strained the relaxed crystal, in RPBE."], "by_quantity": ["elastic constant C₁₁, elastic constant C₁₂, elastic constant C₁₃, elastic constant C₃₃, elastic constant C₄₄, elastic constant C₆₆: RPBE; from a calculation that gave no moduli"], "in_general": "The cell is strained slightly along each independent direction, its atoms are relaxed, and the elastic constants are read from the stresses, in the ground state's own method and magnetic order. The moduli are Hill's means for a dense polycrystal at 0 K. They say how a perfect crystal gives at first, and nothing of when it yields or breaks. Our DFT code, VASP or ABINIT gives the forces and stresses, and our own scripts fit the constants to them. Outside our DFT code they also relax the atoms, and they correct VASP's stress for its cutoff."}, "notes": ["Our DFT code strained the relaxed crystal, in RPBE."], "caution": "Some of these results are doubtful; see the notes after them.", "structure": {"cell": {"a": 15.189, "b": 3.894, "c": 11.482}, "sites": [["Sb", "4c", 0.0376, 0.25, 0.1652], ["Sb", "4c", 0.3895, 0.25, 0.9628], ["S", "4c", 0.0374, 0.25, 0.6237], ["S", "4c", 0.1632, 0.25, 0.3141], ["S", "4c", 0.3924, 0.25, 0.5538]], "relaxed_in": "RPBE", "starting_structure": "a measured one from the Crystallography Open Database"}, "values": {"bulk_modulus_in_GPa": null, "shear_modulus_in_GPa": null, "Young's_modulus_in_GPa": null}, "notes_on_the_results": {"notes": ["Elastic constants in GPa (atoms relaxed under strains of about 1%, x along a and y in the plane of a and b): C₁₁ = 2.2, C₁₂ = 1.5, C₁₃ = 1.5, C₂₂ = 57.3, C₂₃ = 8.3, C₃₃ = 11.8, C₄₄ = 14.9, C₅₅ = 1.5, C₆₆ = −0.4.", "No moduli are given, since the strain ε₆ costs too little to tell whether the crystal is mechanically stable."], "on_the_method": {"caveats": ["Its layers, chains or molecules are all but unbound in this functional, so its volume probably depends on where the relaxation stopped."]}}, "run_times": {"this_calculation": ["Our DFT code, RPBE relaxation in a fixed cell for the elastic constants, 7 runs (20 atoms, 32 k-points): from 24 s (4 steps) to 2.3 min (7 steps) on 16 vCPUs (Intel Xeon), summing to 9.6 min."]}}